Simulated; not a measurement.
{"formula": "SrPdAuGa2", "space_group": "P4/nmm", "property": "plasma frequency and Fermi velocity", "method": {"name": "r²SCAN", "program": "The DFT code and BoltzTraP2 26.3.1", "known_error": "In our tests on 28 metals, its plasma frequencies missed the measured ones by 13% in the median and were mostly too high, most of all in the magnets Fe and FeSn, at 1.7 and 2.6 times the measured."}, "notes": ["BoltzTraP2 interpolated the bands from 252 irreducible k-points. The sums over the Fermi surface are at 300 K, without spin–orbit coupling. The plasma frequency is Drude's, unscreened. All electrons are taken to have one mean free path λ, which isn't calculated. Correlations that make electrons heavier are left out."], "structure": {"origin_choice": 2, "cell": {"a": 4.474, "c": 10.331}, "sites": [["Sr", "2c", 0.25, 0.25, 0.2451], ["Pd", "2a", 0.75, 0.25, 0], ["Au", "2c", 0.25, 0.25, 0.6361], ["Ga", "2b", 0.75, 0.25, 0.5], ["Ga", "2c", 0.25, 0.25, 0.8883]], "relaxed_in": "r²SCAN", "starting_structure": "a calculated one from the Open Quantum Materials Database"}, "values": {"plasma_frequency_eV": 4.77, "rms_fermi_velocity_1e5_m_per_s": 6.66, "resistivity_times_mean_free_path_1e-16_ohm_m2": 14.9, "lowest_plasma_frequency_eV": 3.28, "highest_plasma_frequency_eV": 5.37, "resistivity_times_mean_free_path_along_best_axis_1e-16_ohm_m2": 11.8, "resistivity_times_mean_free_path_along_worst_axis_1e-16_ohm_m2": 31.7}, "ground_state": {"method": "r²SCAN", "program": "dft", "energy_above_hull_meV_per_atom": 0, "magnetic_order": "none"}, "notes_on_the_results": {"notes": ["The plasma frequency is 5.37 eV in the ab plane and 3.28 along c, with a root mean square of 4.77. On their own k-mesh, these sums have 0.41 states per eV and atom at the Fermi level.", "The resistivity times λ is 11.8 × 10⁻¹⁶ Ω m² in the ab plane and 31.7 along c, with a harmonic mean of 14.9."]}, "run_times": {"this_property": ["r²SCAN single point with band energies (10 atoms, 256 k-points, bands at 50 k-points): 24 s on 4 vCPUs (AMD EPYC).", "r²SCAN single point with band energies, 4 runs (10 atoms, 256 k-points): from 12 s (bands at 252 k-points) to 20 s (bands at 320 k-points) on 16 vCPUs (AMD EPYC), summing to 62 s.", "BoltzTraP2, band interpolation and Boltzmann transport, 3 runs (10 atoms, 8 bands): from 5 s (50 irreducible k-points) to 10 s (252 irreducible k-points) on 4 vCPUs (Intel Xeon), summing to 22 s.", "Together these used 20 vCPU-minutes."]}}